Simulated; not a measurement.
{"formula": "ZnInBrCl2", "space_group": "P2_1/m", "property": "effective masses", "method": {"name": "r²SCAN+rVV10 without spin–orbit coupling or phonons, as the bare bands' conductivity masses, averaged over each edge's carriers at 300 K", "program": "The DFT code and BoltzTraP2 26.3.1", "known_error": "In our tests against HSE06 with spin–orbit coupling, r²SCAN's mean masses were 8% off for the electrons of 12 semiconductors and 13% off for the holes of nine, which were mostly too light."}, "notes": ["A carrier's mass is the harmonic mean over directions.", "The distance to the next band is the least at one k-point, among the states within 0.1 eV of the edge.", "Spin–orbit coupling on its heavy atoms can change the masses markedly.", "Coordinates of k are in the reciprocal axes of the conventional cell.", "The remaining notes are on the crystal's structure and ground state.", "The gap of a halide in r²SCAN+rVV10 is typically 25 to 35% too narrow, by our tests."], "caution": "The crystal's structure or ground state is in some doubt; see the notes after the results.", "values": {"electron_mass_mₑ": 1.0, "electron_masses_by_direction_mₑ": {"along b": 0.79, "at 6° from [10−1]": 1.1, "along [101]": 1.3}, "electron_density_of_states_mass_mₑ": 1.6, "effective_density_of_conduction_states_at_300_K_per_cm3": 5e+19, "conduction_bottom_at": "near k = (0.46, 0, −0.3)", "distance_to_the_next_conduction_band_eV": 0.15, "hole_mass_mₑ": 1.5, "hole_masses_by_direction_mₑ": {"at 3° from c": 0.79, "along b": 2.5, "at 3° from the normal to the bc plane": 3.0}, "hole_density_of_states_mass_mₑ": 2.8, "effective_density_of_valence_states_at_300_K_per_cm3": 1.2e+20, "valence_top_at": "near k = (0.46, 0, −0.3)", "distance_to_the_next_valence_band_eV": 0.2}, "structure": {"cell": {"a": 7.607, "b": 5.281, "c": 6.98, "beta": 103.82}, "sites": [["Zn", "2e", 0.0374, 0.25, 0.1881], ["In", "2e", 0.4048, 0.25, 0.7915], ["Br", "2e", 0.3496, 0.25, 0.3448], ["Cl", "2e", 0.8074, 0.25, 0.3316], ["Cl", "2e", 0.979, 0.25, 0.8511]], "relaxed_in": "r²SCAN+rVV10", "starting_structure": "a calculated one from the Alexandria database"}, "ground_state": {"method": "r²SCAN+rVV10", "program": "dft", "energy_above_hull_meV_per_atom": 31, "magnetic_order": "none"}, "notes_on_the_results": {"notes": ["The remaining notes are on the crystal's structure and ground state.", "The crystal's relaxation moved far from the starting structure."]}, "run_times": {"this_property": ["r²SCAN+rVV10 single point with band energies, 5 runs (10 atoms, 36 k-points): from 7 s (bands at 63 k-points) to 22 s (bands at 320 k-points) on 16 vCPUs, summing to 61 s.", "r²SCAN+rVV10 single point with band energies, 2 runs (10 atoms, 36 k-points): 11 s (bands at 2 k-points) and 19 s (bands at 36 k-points) on 4 vCPUs (Intel Xeon).", "BoltzTraP2, band interpolation and Boltzmann transport (10 atoms, 5 bands, 601 irreducible k-points): 29 s on 4 vCPUs (AMD EPYC).", "Together these used 20 vCPU-minutes."]}}